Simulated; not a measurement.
{"formula": "BaSrSn", "space_group": "Pnma", "property": "Seebeck coefficient against doping and temperature", "of": {"carriers": "electrons"}, "method": {"name": "Boltzmann equation at a constant relaxation time, on HSE06's bands with spin–orbit coupling, as our own script fitted them to its levels and r²SCAN's", "program": "The DFT code and BoltzTraP2 26.3.1", "known_error": "In our tests on 16 doped crystals with gaps under 1 eV in r²SCAN, it missed 66 measured coefficients by 20 μV/K in the median, and nine in ten by under 70. Our checks add no k-points between the lines that a note describes, so a value can occasionally be off by several times what they show, above all where many bands cross near an edge, as in a supercell."}, "notes": ["The undoped values hang on the gap, and the coefficient above all on the assumption that electrons and holes have the same relaxation time. At 300 K they hold only for a perfect crystal, since a real one's defects can outnumber so few carriers.", "Each mass is that of one parabolic band with as many electrons and the same conductivity or Seebeck coefficient. Those are of the electrons alone, and count the undoped crystal's own among them.", "The values without an axis are for grains of all orientations side by side.", "While one sign of carrier conducts, the coefficient depends on how the relaxation time changes with energy, and not on its length. The second set of values has scattering in proportion to the density of states, which in doped crystals missed measurements by more, nearly always falling short, and sometimes had the wrong sign.", "Doping only moves the Fermi level in the static crystal's bands, which is crude at 10²¹ per cm³. Phonon drag and polarons are left out, and whether the crystal can be so doped or so heated isn't calculated."], "caution": "Some of these results are doubtful; see the notes after them.", "structure": {"cell": {"a": 8.239, "b": 5.645, "c": 10.618}, "sites": [["Ba", "4c", 0.1676, 0.25, 0.0782], ["Sr", "4c", 0.0168, 0.25, 0.6801], ["Sn", "4c", 0.2336, 0.25, 0.3985]], "relaxed_in": "r²SCAN", "starting_structure": "a calculated one from the Open Quantum Materials Database"}, "values": {"net_doping_per_cm3": [1e+18, 1e+19, 1e+20, 1e+21], "seebeck_coefficient_microvolt_per_K": {"300 K": [-392, -206, -86, -27], "600 K": [-195, -304, -153, -59], "900 K": [-99, -205, -207, -90]}, "seebeck_coefficient_with_scattering_by_density_of_states_microvolt_per_K": {"300 K": [-331, -145, -33, 34], "600 K": [-222, -223, -72, 30], "900 K": [-103, -162, -112, 13]}, "seebeck_coefficient_by_axis_microvolt_per_K": {"a": {"300 K": [-386, -200, -78, -34], "600 K": [-53, -285, -150, -68], "900 K": [19, -115, -206, -97]}, "b": {"300 K": [-398, -214, -93, -27], "600 K": [-307, -318, -155, -52], "900 K": [-204, -269, -206, -82]}, "c": {"300 K": [-394, -208, -87, -19], "600 K": [-315, -312, -155, -54], "900 K": [-201, -268, -209, -88]}}, "conductivity_over_relaxation_time_1e18_per_ohm_m_s": {"300 K": [0.099, 0.96, 8.5, 45], "600 K": [0.23, 0.88, 7.7, 42], "900 K": [1.1, 1.3, 6.5, 38]}, "conductivity_over_relaxation_time_by_axis_1e18_per_ohm_m_s": {"a": {"300 K": [0.11, 1.1, 8.7, 50], "600 K": [0.31, 0.96, 7.9, 46], "900 K": [1.5, 1.6, 6.8, 42]}, "b": {"300 K": [0.079, 0.78, 7.8, 36], "600 K": [0.17, 0.76, 7.0, 35], "900 K": [0.78, 1.1, 5.8, 32]}, "c": {"300 K": [0.1, 1.0, 8.9, 48], "600 K": [0.21, 0.92, 8.1, 44], "900 K": [0.93, 1.3, 6.9, 40]}}, "undoped_seebeck_coefficient_microvolt_per_K": {"300 K": null, "600 K": -74, "900 K": -83}, "undoped_seebeck_coefficient_with_scattering_by_density_of_states_microvolt_per_K": {"300 K": null, "600 K": -150, "900 K": -93}, "undoped_seebeck_coefficient_by_axis_microvolt_per_K": {"a": {"300 K": 160, "600 K": 84, "900 K": 35}, "b": {"300 K": -259, "600 K": -223, "900 K": -193}, "c": {"300 K": -402, "600 K": -238, "900 K": -189}}, "undoped_conductivity_over_relaxation_time_1e18_per_ohm_m_s": {"300 K": 0.0029, "600 K": 0.21, "900 K": 1.1}, "undoped_conductivity_over_relaxation_time_by_axis_1e18_per_ohm_m_s": {"a": {"300 K": 0.0047, "600 K": 0.31, "900 K": 1.5}, "b": {"300 K": 0.002, "600 K": 0.14, "900 K": 0.76}, "c": {"300 K": 0.0022, "600 K": 0.17, "900 K": 0.91}}, "undoped_carriers_of_each_sign_per_cm3": {"300 K": 1.7e+16, "600 K": 1.4e+18, "900 K": 9.1e+18}, "fermi_level_above_the_conduction_band_bottom_eV": {"300 K": [-0.05, 0.02, 0.14, 0.4], "600 K": [-0.13, -0.04, 0.11, 0.37], "900 K": [-0.14, -0.1, 0.06, 0.34]}, "conductivity_mass_in_electron_masses": {"300 K": [0.29, 0.29, 0.33, 0.63], "600 K": [0.33, 0.33, 0.37, 0.68], "900 K": [0.4, 0.4, 0.44, 0.75]}, "seebeck_mass_in_electron_masses": {"300 K": [0.45, 0.47, 0.65, 0.89], "600 K": [0.57, 0.59, 0.68, 0.99], "900 K": [0.7, 0.7, 0.76, 1.1]}, "highest_power_factor_over_relaxation_time_1e10_W_per_m_K2_s": {"300 K": 6.2, "600 K": 19, "900 K": 33}, "doping_at_that_power_factor_per_cm3": {"300 K": 1e+20, "600 K": 2e+20, "900 K": 4e+20}, "seebeck_coefficient_at_that_power_factor_microvolt_per_K": {"300 K": -86, "600 K": -122, "900 K": -134}, "with_a_coefficient_of_at_least_100_microvolt_per_K": {"highest_power_factor_over_relaxation_time_1e10_W_per_m_K2_s": {"300 K": 6.0}, "doping_at_that_power_factor_per_cm3": {"300 K": 7e+19}, "seebeck_coefficient_at_that_power_factor_microvolt_per_K": {"300 K": -101}}, "gap_of_these_bands_eV": 0.33}, "ground_state": {"method": "r²SCAN", "program": "dft", "energy_above_hull_meV_per_atom": 73, "magnetic_order": "none"}, "notes_on_the_results": {"notes": ["The bands are r²SCAN's, corrected by a fit to HSE06's own levels at 48 k-points. Near the edges the fit misses a point that is left out of it by about 5 meV, on average.", "The bands have a gap of 0.33 eV, against a gap of 0.32 eV in r²SCAN with spin–orbit coupling. HSE06 was made self-consistent on a thin k-mesh, which can widen a narrow gap by about 0.05 eV.", "Within 0.3 eV of their bottom, the conduction bands have minima at a point near k = (0, 0.37, 0) (2 valleys) and at a point near k = (0.1, 0, 0) (2 valleys, 0.10 eV higher). Here k is in the reciprocal axes of the conventional cell. Valleys with a barrier of under 15 meV between them count as one. Where two bands cross, the interpolation can make the crossing look like a valley.", "The sums count the calculated bands' states within 1.2 eV of the band edges, with BoltzTraP2's limit on the Fermi function's argument (fd._FD_XMAX) set to 60. For the second set, our script finds the mean squared velocity at each energy in bins of 0.005 meV, on up to eight randomly shifted k-meshes.", "BoltzTraP2 interpolated the bands from 693 k-points that symmetry leaves distinct, and misses further points near the edges by about 5 meV. The crystal's lattice planes lie up to 10.6 Å apart, so each k-point near a band edge was put on a line of 12 across the zone, at right angles to those planes. As a check, the sums were repeated with lines of half as many, and with a Fourier series that is smoother from one line to the next, each time with other random shifts. That changes the given tables of Seebeck coefficients and conductivities by 3% or less, with a coefficient's size taken as at least 86 μV/K and at most 500. Any that it changes by over 5%, or doesn't give, is null, as is an axis's coefficient wherever its conductivity is. So is any mass or power factor that rests on one, or itself changes by over 10%, or whose best doping isn't settled.", "The undoped crystal's own electrons and holes change the coefficient by 10 μV/K or more up to 10¹⁹ per cm³ at 600 K and up to 10¹⁹ at 900 K, and the second set's often at heavier doping and lower temperature too. Those values hang on the gap, and on giving electrons and holes the same relaxation time.", "The highest power factor is sought among the dopings of 10¹⁷ to 10²¹ per cm³ that give the coefficient the carriers' own sign, and leave the Fermi level within 0.5 eV of the gap. At 300 K its coefficient is under 100 μV/K in size, so the carriers' own conduction of heat would leave a poor thermoelectric.", "The remaining notes are on the crystal's structure and ground state.", "The crystal lies 73 meV per atom above another structure of this formula, one built by analogy with a form of BaCaSn, in space group Pnma too but with its atoms arranged differently.", "In r²SCAN, a gap as narrow as this crystal's is often half the real one, or less."]}, "run_times": {"this_property": ["r²SCAN+SOC single point with band energies, 9 runs (12 atoms, 54 k-points): from 11 s (bands at 6 k-points) to 63 s (bands at 88 k-points) on 16 vCPUs (AMD EPYC), summing to 5.0 min.", "Gaussian-process model of a hybrid's correction to the bands, 4 runs: 1 to 2 s each on 4 vCPUs (Intel Xeon), summing to 6 s.", "HSE06+SOC single point with band energies, 4 runs (12 atoms, 12 k-points, light settings): from 58 s (bands at 9 k-points) to 1.7 min (bands at 12 k-points) on 32 vCPUs, summing to 5.2 min.", "r²SCAN+SOC single point with band energies, 5 runs (12 atoms, 54 k-points): from 97 s to 9.8 min (both of those: bands at 86 k-points) on 16 vCPUs (Intel Xeon), summing to 21 min.", "BoltzTraP2, band interpolation and Boltzmann transport, 3 runs (12 atoms, 16 bands): from 16 s to 18 s (both of those: 693 irreducible k-points) on 4 vCPUs, summing to 51 s.", "BoltzTraP2, band interpolation and search for valleys (12 atoms, 16 bands, 270 irreducible k-points): 4 s on 4 vCPUs (Intel Xeon).", "Together these used 9.7 vCPU-hours."]}}